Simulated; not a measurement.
{"formula": "SnS2", "space_group": "P-3m1", "property": "electronic permittivity and Born charges", "method": {"name": "HSE06 perturbation theory, with the ions held, on the structure from r²SCAN+rVV10", "program": "dft", "known_error": "In our tests of HSE06 on 19 crystals without moments, the electronic permittivity was typically 2% from the measured one, and at worst 35% too low."}, "notes": ["The indices and the reflectance, at normal incidence, hold well below the gap and above the vibrations, and the polarisability is by Clausius and Mossotti's relation. A single permittivity is a mean over directions, and the single index and the reflectance follow from the mean electronic permittivity. The principal indices are listed lowest first, and the birefringence is their spread.", "Tensors have x along a and y in the plane of a and b, and a Born tensor is that of the atom at its site's listed position, with a row for each direction of the field.", "The structure's stability wasn't tested in HSE06.", "The values leave out spin–orbit coupling.", "The remaining notes are on the crystal's structure and ground state.", "The gap in r²SCAN+rVV10 is typically 20 to 30% too narrow, by our tests."], "values": {"electronic_permittivity": 6.45, "refractive_index": 2.54, "principal_refractive_indices": [2.202, 2.693, 2.693], "birefringence": 0.491, "reflectance_below_the_gap": 0.189, "electronic_polarisability_Å3_per_formula_unit": 10.7, "electronic_permittivity_tensor": [[7.25, 0, 0], [0, 7.25, 0], [0, 0, 4.85]], "born_charges_e": [{"site": "Sn", "mean": 3.95, "tensor": [[5.01, 0, 0], [0, 5.01, 0], [0, 0, 1.82]]}, {"site": "S", "mean": -1.97, "tensor": [[-2.51, 0, 0], [0, -2.51, 0], [0, 0, -0.91]]}]}, "measured": ["Measured: electronic permittivity 5.7 (along c, infrared reflectivity).", "Measured: electronic permittivity 7.6 (in the basal plane, infrared reflectivity).", "Measured: refractive index 2.16 (along c).", "Measured: refractive index 2.16 (at 589 nm, least principal value).", "Measured: refractive index 2.72 (CdI2 type, single crystal, at 2100 nm, in the basal plane, 300 K, reflectivity).", "Measured: size of the birefringence 0.69 (CdI2 type, single crystal, at 690 nm)."], "structure": {"cell": {"a": 3.661, "c": 5.965}, "sites": [["Sn", "1a", 0, 0, 0], ["S", "2d", "1/3", "2/3", 0.2455]], "relaxed_in": "r²SCAN+rVV10", "starting_structure": "a measured one from the Crystallography Open Database"}, "ground_state": {"method": "r²SCAN+rVV10", "program": "dft", "energy_above_hull_meV_per_atom": 0, "magnetic_order": "none"}, "run_times": {"this_property": ["HSE06 single point (3 atoms, 75 k-points): 4 s on 16 vCPUs (Intel Xeon).", "HSE06 DFPT permittivity and Born charges with their ground state (3 atoms, 75 k-points, 600-point k-mesh for the field's response in a reduced basis, 32-point k-mesh for the exact exchange in that response): 1.8 min on 16 vCPUs (Intel Xeon).", "Together these used 30 vCPU-minutes."]}}